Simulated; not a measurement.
{"formula": "PbVO2(SeO3)F", "space_group": "Pbca", "property": "relaxed structure and ground state", "method": {"name": "BEEF-vdW", "program": "VASP 6.6.1", "in_general": "The crystal is relaxed with density functional theory in VASP, a plane-wave PAW code, using BEEF-vdW, a nonlocal van der Waals functional that was trained on molecules, solids and surfaces, with spin. DFT starts from a learned potential's guess (PET-MAD or PET-OMat) where that lies near the starting structure, and from the starting structure too where the guess goes far. A few collinear magnetic orders are tried wherever a moment survives, and the relaxation keeps the starting symmetry unless such an order lowers it. All this is at 0 K, for perfectly ordered crystals, without zero-point energy, spin–orbit coupling or a Hubbard U. VASP gives the energies, forces and stresses, and our own optimiser moves the atoms and the cell, with the stress corrected for the finite cutoff.", "caveats": ["Spin–orbit coupling, which is left out, may narrow this gap. In our tests on 186 insulators with lead, pooled over methods from PBE and r²SCAN to hybrids and G₀W₀, it took 0.3 eV off the gap in the median, and up to 1.4."]}, "values": {"volume_Å3_per_atom": 15.69, "density_g_per_cm3": 5.13, "formation_energy_eV_per_atom": -1.735, "band_gap_eV": 2.87, "least_direct_gap_eV": 2.87, "magnetic_order": "none"}, "structure": {"cell": {"a": 8.34, "b": 13.407, "c": 10.103}, "sites": [["Pb", "8c", 0.1456, 0.1689, 0.2394], ["V", "8c", 0.0868, 0.5959, 0.9495], ["Se", "8c", 0.1813, 0.5906, 0.5538], ["O", "8c", 0.0504, 0.0126, 0.3721], ["O", "8c", 0.1368, 0.6099, 0.392], ["O", "8c", 0.1311, 0.1516, 0.5672], ["O", "8c", 0.1861, 0.6646, 0.8451], ["O", "8c", 0.2337, 0.0374, 0.0578], ["F", "8c", 0.0985, 0.6963, 0.1047]], "relaxed_in": "BEEF-vdW", "starting_structure": "a measured one from the Crystallography Open Database", "before_relaxation": {"space_group": "Pbca", "cell": {"a": 8.147, "b": 13.026, "c": 9.812}, "sites": [["Pb", "8c", 0.142, 0.1733, 0.2343], ["V", "8c", 0.0827, 0.5972, 0.9502], ["Se", "8c", 0.1724, 0.5891, 0.55], ["O", "8c", 0.0449, 0.0155, 0.3717], ["O", "8c", 0.1336, 0.6076, 0.3845], ["O", "8c", 0.1411, 0.152, 0.5681], ["O", "8c", 0.1766, 0.6664, 0.8364], ["O", "8c", 0.2279, 0.04, 0.054], ["F", "8c", 0.0977, 0.7014, 0.0997]]}}, "measured": ["Measured at an unlisted temperature: a = 8.147 Å, b = 13.026 Å and c = 9.812 Å (Cao et al., Inorganic Chemistry, 2014; COD 4340647). The relaxed volume is 8.5% larger. In the measured cell, the relaxed fractional coordinates put every atom within 0.12 Å of its measured place."], "notes_on_the_results": {"notes": ["Relaxed PbVO₂(SeO₃)F: space group Pbca, 72 atoms in the primitive cell, 15.69 Å³ per atom, 5.13 g/cm³", "Neighbours: Pb has 6 O at 2.51 to 2.97 Å and 2 F at 2.56 and 2.60 Å [1 more O at 3.32 Å]. V has 5 O (2 at 1.63 to 1.68, 2 at 1.97 to 2.01 and 1 at 2.41 Å, the nearest two 106° apart) and 1 F at 2.07 Å [VO₅F octahedron, uneven bonds, angles 76 to 106°]. Se has 3 O (1 at 1.70 and 2 at 1.77 Å) [SeO₃ trigonal pyramid]. O1 has 2 V at 1.68 and 2.41 Å and 1 Pb at 2.61 Å. O2 has 1 Se at 1.70 Å and 2 Pb at 2.51 and 2.82 Å. O3 has 1 Se at 1.77 Å, 1 V at 1.97 Å (Se–O–V 129°) and 1 Pb at 2.97 Å. O4 has 1 V at 1.63 Å and 1 Pb at 2.84 Å (V–O–Pb 160°). O5 has 1 Se at 1.77 Å, 1 V at 2.01 Å (Se–O–V 123°) and 1 Pb at 2.65 Å. F has 1 V at 2.07 Å and 2 Pb at 2.56 and 2.60 Å. The shortest V–V distance is 3.12 Å and Pb–V 3.81 Å.", "Formation energy: −1.735 eV per atom, from fcc Pb (space group Fm-3m), bcc V (space group Im-3m), trigonal Se (space group P3_121), O₂ molecules and F₂ molecules.", "Magnetism: no moments survive from a start with parallel spins.", "Band gap (BEEF-vdW): 2.87 eV, direct, at Γ. Spin–orbit coupling, which is left out, may narrow this gap. In our tests on 186 insulators with lead, pooled over methods from PBE and r²SCAN to hybrids and G₀W₀, it took 0.3 eV off the gap in the median, and up to 1.4."]}, "run_times": {"this_calculation": ["The learned potential PET-OMat, first guess at the structure, which DFT may not use (72 atoms): 13 s on 4 vCPUs (Intel Xeon).", "VASP, BEEF-vdW single point (72 atoms, 8 k-points, spin-polarised, light settings): 20 min on 32 vCPUs (AMD EPYC).", "The learned potential PET-OMat, finite-difference Hessian to precondition DFT's relaxation, 2 runs (72 atoms): 17 to 18 s each on 4 vCPUs.", "VASP, BEEF-vdW relaxation, 2 runs (72 atoms): 56 min (8 k-points, 5 steps) and 2.4 h (24 k-points, 3 steps) on 32 vCPUs (AMD EPYC).", "VASP, BEEF-vdW single point with band energies (72 atoms, 12 k-points, bands at 32 k-points): 91 min on 32 vCPUs (Intel Xeon).", "Together these used 167 vCPU-hours."]}}